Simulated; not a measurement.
{"reaction": "[TiO(H₂O)₅]²⁺ + C₂H₈O₇P₂ ⇌ [Ti(C₂H₈O₇P₂)(OH)₂(H₂O)₂]²⁺ + 2 H₂O", "what": "Exchange of hydroxide, oxide or water for C₂H₈O₇P₂, to give Ti(IV) with 1 × 1-hydroxyethane-1,1-diphosphonate, at a net charge of +2", "ligand": {"name": "1-hydroxyethane-1,1-diphosphonate", "as_a_neutral_molecule": "C₂H₈O₇P₂", "SMILES_without_its_movable_protons,_and_with_its_donors_numbered": "[O-:1]P([O-:2])(=[O:3])C(C)([O-:7])P([O-:4])([O-:5])=[O:6]"}, "about": "An equilibrium in water at 25 °C and infinite dilution, of the sort that decides what wet etches, cleans and polishes dissolve and keep in solution. A complex here has one central atom, and is given in its lowest form found, with whatever number of bound waters that has. Ions and ligands are crossed to fill series, so many of these species would really precipitate, polymerise or react further, or form too slowly to be seen, and none of that is considered.", "series": ["Exchange of hydroxide, oxide or water for C₂H₈O₇P₂, to give M(IV) with 1 × 1-hydroxyethane-1,1-diphosphonate, at a net charge of +2", "Exchange of hydroxide, oxide or water for L, with a charge of 0, to give Ti(IV) with 1 × L, at a net charge of +2", "Exchange of hydroxide, oxide or water for C₂H₈O₇P₂, to give Ti(IV) with n × 1-hydroxyethane-1,1-diphosphonate, at a net charge of +2", "Exchange of hydroxide, oxide or water for C₂H₈O₇P₂, to give Ti(IV) with 1 × 1-hydroxyethane-1,1-diphosphonate, at a net charge of q"], "method": {"solvent": "There are two models of the water, both inside a continuum. The fuller one gives each solute 12 explicit outer waters, beyond any that are bound to its centre. The other has no outer waters. The continuum has no hydrogen bonds, and hydrates small or highly charged ions too weakly, so without outer waters a reaction that neutralises charge is often too favourable by many powers of ten.", "structures": "The learned potential OrbMol-v2, with a cheap continuum and corrections from DFT, searched the number of bound waters, the donors, the protons' places, the shape and the conformation. The lowest forms were then relaxed in B3LYP-D4 by PySCF, in C-PCM water with SMD's radii, with def2-SVP on H to F, def2-TZVP on heavier atoms (less the main groups' f functions), and diffuse functions on N, chalcogens and halogens. They were ranked by their free energy in ωB97M-V, the main method, less 8 kJ/mol for each bound water, which is our estimate of its gain from outer waters. The lowest was given outer waters, as were any close second and any likely form with one or two more bound waters, which may last only among outer ones. The lowest of those was then taken, by that method and the potential's vibrations, or by DFT's own where those were in doubt. It's used in every method. The model with no outer waters uses the form from which that cluster was begun, which needn't be its own lowest. Except under its clusters, a species is described below as it is with no outer waters.", "outer_waters": "The learned potential searched about 250 arrangements of the outer waters on that form, and B3LYP-D4 relaxed the whole of the likeliest cluster in which the solute keeps its protons and ligands. Its vibrations are from one-sided differences of DFT's forces, less the potential's estimate of their anharmonic error. A solute X has the chemical potential of X(H₂O)₁₂, less that of (H₂O)₁₂ at a twelfth of the liquid's concentration. One minimum so stands for the liquid's many arrangements. Bound waters may come off as it relaxes, which leaves more than 12 outer ones, and those further ones are subtracted at water's own chemical potential. The solute's conformation isn't searched again among the waters, so it may keep an inner hydrogen bond that they would really open. A free ligand, or an ion with only water's ligands, usually has the mean of two or three independent searches. Any CCSD(T) value with outer waters is ωB97M-V's, plus what CCSD(T) changes in the reaction without them, in which each proton is for this counted as H₃O⁺ less H₂O. There is none if a species has another form among the waters.", "free_energies": "All methods share the terms for nuclear motion: a rigid rotor with B3LYP-D4's unscaled harmonic vibrations, from differences of its forces, with Grimme's free-rotor entropy for modes under about 100 cm⁻¹. Small imaginary wavenumbers, which waters' nearly free turns often give, count as real. The terms include the spin's multiplicity and the symmetry number, which for a complex and its clusters is that of its donors on the nearest ideal polyhedron, halved if it's chiral and its ligand isn't. A linear complex has the whole molecule's, if that is larger. Other forms, conformers and orbital degeneracy aren't counted. Solutes are at 1 mol/L, and water is the pure liquid.", "stand_ins": "So it searched again, with a closed-shell element standing in for the centre, for the outer waters of [TiO(H₂O)₅]²⁺, and for the outer waters of [Ti(C₂H₈O₇P₂)(OH)₂(H₂O)₂]²⁺. DFT relaxed both results with the real element, and the second was taken if it was clearly lower or a new form.", "open_forms": "Where one of the free ligand's lowest forms was closed by a hydrogen bond from an acidic OH, its open conformers were searched too, and the lowest was also given outer waters, unless it lay far higher.", "energies": "Final energies are single points by PySCF, in the def2-TZVPD basis with density fitting, in SMD's continuum of water at 25 °C, with SMD18's radii for Br and I and at least 2 Å for each metal. Elements past Kr have def2's scalar-relativistic core potentials, and there is no other relativity, no spin–orbit coupling and no counterpoise correction. The second continuum is C-PCM, with 1.2 times the van der Waals radii (1.32 Å for H, and at least 2.4 Å for metals) and no surface tensions. The values in a vacuum are on the same structures. There most ions with two or more negative charges don't bind their last electrons, which only the basis holds in.", "water": "With outer waters, a water molecule's chemical potential is the step from (H₂O)₁₂ to (H₂O)₁₃, by the means of about 16 searches of each. Without them, it's that of one molecule in the continuum, at 55.34 mol/L.", "properties": "Charges, spins and Wiberg's bond orders are of ωB97M-V's orbitals in SMD, in intrinsic atomic orbitals that are built on the free atoms' Hartree–Fock orbitals. The frontier levels are that calculation's too, where the lowest empty one is often a diffuse state, and the dipole is about the centre of mass.", "tests": "Of 464 species that were searched again with twice the starts, 13 came out over 14 kJ/mol lower with outer waters, which is 2.5 powers of ten in a constant, and 13 as much higher. The largest fall was 25 kJ/mol. Of 925 searches of outer waters on ions that had several, 1 ended over 25 kJ/mol above their middle one, or the lower of two. Such a stray is left out, but wouldn't be noticed in a complex with a ligand, which nearly always has only one. In 189 reactions with no outer waters, ωB97M-V/def2-QZVPPD was 2.9 kJ/mol from the main method on average (4.2% of their free energies' mean size). In 189 reactions with no outer waters, ωB97M-V by Psi4 was 0.9 kJ/mol from the main method on average (1.3% of their free energies' mean size).", "runs": "The runs below include those on rival forms, whose warnings needn't apply to the forms that are used."}, "doubts": ["Some of these results are doubtful; see the notes after them."], "results": [{"model": "with 12 outer waters", "equation": "[TiO(H₂O)₅]²⁺ + C₂H₈O₇P₂ ⇌ [Ti(C₂H₈O₇P₂)(OH)₂(H₂O)₂]²⁺ + 2 H₂O", "known_error": "We found too few measured constants of this sort to check it. As a rough guide, this is the check of our binding constants. Against 553 binding constants that were measured, or follow from measured constants, ωB97M-V's values with 12 outer waters were 2.5 powers of ten off on average (50% of their mean size), with a mean error of +1.8.", "scatter": "Independent searches of one solute's outer waters scatter by about 6 kJ/mol, which here is a standard deviation of about 1.4 in the value.", "log₁₀ K of exchange": {"ωB97M-V": 5.6, "PBE0-D3(BJ)": 6.8, "r²SCAN-D4": 7.0}, "agreement": "The 3 methods agree in sign, and span 1.4, or 25% of ωB97M-V's value. They share the structures and the model of the water, whose errors aren't in that spread."}, {"model": "with no outer waters", "equation": "[TiO(H₂O)₅]²⁺ + C₂H₈O₇P₂ ⇌ [Ti(C₂H₈O₇P₂)(OH)₂(H₂O)₂]²⁺ + 2 H₂O", "known_error": "We found too few measured constants of this sort to check it. As a rough guide, this is the check of our binding constants. Against 553 binding constants that were measured, or follow from measured constants, ωB97M-V's values with no outer waters were 9.3 powers of ten off on average (185% of their mean size), with a mean error of +9.3.", "log₁₀ K of exchange": {"ωB97M-V": 2.3, "PBE0-D3(BJ)": 3.7, "r²SCAN-D4": 3.6, "LC-ωPBE-D3(BJ)": 2.8}, "agreement": "The 4 methods agree in sign, and span 1.4, or 61% of ωB97M-V's value. They share the structures and the model of the water, whose errors aren't in that spread.", "in_another_continuum": {"ωB97M-V in C-PCM": 5.3}}], "free_energy's_parts_kJ_per_mol": {"ωB97M-V energy in a vacuum": -170.4, "ωB97M-V SMD solvation": 162.1, "B3LYP-D4 nuclear motion, with spin and symmetry": -4.8, "total with no outer waters": -13.1, "ωB97M-V change to the model with outer waters": -18.7, "total with 12 outer waters": -31.8}, "species": [{"species": "[TiO(H₂O)₅]²⁺", "spin": "singlet", "coordination_number": 6, "shape": "octahedral", "opposite_each_other": ["H₂O and H₂O", "H₂O and H₂O", "H₂O and O"], "bonds_to_the_centre": [{"donor": "O", "B3LYP-D4_lengths_Å": [1.616], "ωB97M-V_bond_orders": [2.12]}, {"donor": "H₂O", "B3LYP-D4_lengths_Å": [2.069, 2.074, 2.078, 2.078, 2.309], "ωB97M-V_bond_orders": [0.4, 0.4, 0.39, 0.39, 0.18]}], "ωB97M-V_charges_e": {"Ti": 1.46, "H₂O, on average": 0.22, "O": -0.54}, "most_positive_proton": {"on": "O", "ωB97M-V_charge_e": 0.457, "B3LYP-D4_bond_length_Å": 0.972}, "ωB97M-V_levels_eV": {"highest filled": -12.238, "lowest empty": -0.121}, "ωB97M-V_dipole_D": 10.23, "ωB97M-V_SMD_solvation_energy_kJ_per_mol": -983.9, "B3LYP-D4_zero_point_energy_kJ_per_mol": 331.2, "symmetry_number": 4, "searched": {"relaxations by the learned potential": 264, "constitutions ranked by DFT": 16, "forms that DFT began to relax": 6}, "other_forms": [{"form": "[Ti(OH)₂(H₂O)₄]²⁺", "spin": "singlet", "shape": "octahedral", "donors": {"H₂O": 4, "OH": 2}, "free_energy_above_it_with_no_outer_waters_kJ_per_mol": {"ωB97M-V": 10.5, "PBE0-D3(BJ)": 5.5, "r²SCAN-D4": -2.2, "LC-ωPBE-D3(BJ)": 15.5}}, {"form": "[TiO(H₂O)₆]²⁺", "spin": "singlet", "shape": "pentagonal bipyramidal", "donors": {"O": 1, "H₂O": 6}, "free_energy_above_it_with_no_outer_waters_kJ_per_mol": {"ωB97M-V": 32.3, "PBE0-D3(BJ)": 35.7, "r²SCAN-D4": 27.1, "LC-ωPBE-D3(BJ)": 39.4}}], "forms_compared_with_outer_waters": {"about": "Each is from its own search, and as DFT left it. Their free energies are by ωB97M-V and the learned potential's vibrations, and are unsure by about 10 kJ/mol. ", "forms": [{"form": "[TiO(H₂O)₅]²⁺", "spin": "singlet", "shape": "octahedral", "donors": {"H₂O": 5, "O": 1}, "free_energy_kJ_per_mol": 0}, {"form": "[Ti(OH)₂(H₂O)₄]²⁺", "spin": "singlet", "shape": "octahedral", "donors": {"H₂O": 4, "OH": 2}, "free_energy_kJ_per_mol": 2}, {"form": "[TiO(H₂O)₆]²⁺", "spin": "singlet", "shape": "pentagonal bipyramidal", "donors": {"H₂O": 6, "O": 1}, "free_energy_kJ_per_mol": 41}]}, "its_clusters_with_outer_waters": [{"hydrogen_bonds_given_to_the_outer_waters": 9, "hydrogen_bonds_taken_from_them": 2, "ωB97M-V_charge_on_them_e": 0.73, "B3LYP-D4_bonds_to_the_centre_Å": {"O": [1.625], "H₂O": [2.032, 2.038, 2.077, 2.08, 2.508]}, "ωB97M-V_chemical_potential_less_that_with_no_outer_waters_kJ_per_mol": -43.9}, {"hydrogen_bonds_given_to_the_outer_waters": 10, "hydrogen_bonds_taken_from_them": 2, "ωB97M-V_charge_on_them_e": 0.79, "B3LYP-D4_bonds_to_the_centre_Å": {"O": [1.629], "H₂O": [2.034, 2.04, 2.065, 2.065, 2.54]}, "ωB97M-V_chemical_potential_less_that_with_no_outer_waters_kJ_per_mol": -38.7}]}, {"species": "C₂H₈O₇P₂", "spin": "singlet", "the_ligands'_movable_protons_are_on": {"phosphoryl O": 4, "alcohol O": 1}, "conformation": "closed by a hydrogen bond from an acidic OH to another of its oxygens", "most_positive_proton": {"on": "O", "ωB97M-V_charge_e": 0.451, "B3LYP-D4_bond_length_Å": 0.976}, "ωB97M-V_most_negative_donor's_charge_e": -1.05, "ωB97M-V_levels_eV": {"highest filled": -10.23, "lowest empty": 0.71}, "ωB97M-V_dipole_D": 6.48, "ωB97M-V_SMD_solvation_energy_kJ_per_mol": -87.7, "B3LYP-D4_zero_point_energy_kJ_per_mol": 336.8, "symmetry_number": 1, "searched": {"relaxations by the learned potential": 528, "constitutions ranked by DFT": 3, "forms that DFT began to relax": 8}, "other_forms": [{"form": "C₂H₈O₇P₂", "spin": "singlet", "the_ligands'_movable_protons_are_on": {"phosphoryl O": 4, "alcohol O": 1}, "free_energy_above_it_with_no_outer_waters_kJ_per_mol": {"ωB97M-V": 6.8, "PBE0-D3(BJ)": 8.3, "r²SCAN-D4": 8.7, "LC-ωPBE-D3(BJ)": 6.3}}], "its_clusters_with_outer_waters": [{"hydrogen_bonds_given_to_the_outer_waters": 4, "hydrogen_bonds_taken_from_them": 5, "ωB97M-V_charge_on_them_e": 0.27, "ωB97M-V_chemical_potential_less_that_with_no_outer_waters_kJ_per_mol": -46.1}, {"hydrogen_bonds_given_to_the_outer_waters": 4, "hydrogen_bonds_taken_from_them": 6, "ωB97M-V_charge_on_them_e": 0.22, "ωB97M-V_chemical_potential_less_that_with_no_outer_waters_kJ_per_mol": -39.7}, {"hydrogen_bonds_given_to_the_outer_waters": 5, "hydrogen_bonds_taken_from_them": 7, "ωB97M-V_charge_on_them_e": 0.28, "ωB97M-V_chemical_potential_less_that_with_no_outer_waters_kJ_per_mol": -45.6}]}, {"species": "[Ti(C₂H₈O₇P₂)(OH)₂(H₂O)₂]²⁺", "spin": "singlet", "coordination_number": 6, "shape": "octahedral", "opposite_each_other": ["H₂O and H₂O", "OH and phosphoryl O of C₂H₈O₇P₂", "OH and phosphoryl O of C₂H₈O₇P₂"], "bonds_to_the_centre": [{"donor": "phosphoryl O of C₂H₈O₇P₂", "B3LYP-D4_lengths_Å": [2.083, 2.086], "ωB97M-V_bond_orders": [0.37, 0.37]}, {"donor": "OH", "B3LYP-D4_lengths_Å": [1.784, 1.785], "ωB97M-V_bond_orders": [1.17, 1.16]}, {"donor": "H₂O", "B3LYP-D4_lengths_Å": [2.087, 2.089], "ωB97M-V_bond_orders": [0.4, 0.38]}], "ωB97M-V_charges_e": {"Ti": 1.51, "C₂H₈O₇P₂": 0.57, "H₂O, on average": 0.21, "OH, on average": -0.25}, "the_ligands'_movable_protons_are_on": {"phosphoryl O": 4, "alcohol O": 1}, "most_positive_proton": {"on": "O", "ωB97M-V_charge_e": 0.46, "B3LYP-D4_bond_length_Å": 0.977}, "ωB97M-V_levels_eV": {"highest filled": -11.119, "lowest empty": -0.45}, "ωB97M-V_dipole_D": 2.85, "ωB97M-V_SMD_solvation_energy_kJ_per_mol": -847.9, "B3LYP-D4_zero_point_energy_kJ_per_mol": 541.6, "symmetry_number": 2, "searched": {"relaxations by the learned potential": 308, "constitutions ranked by DFT": 32, "forms that DFT began to relax": 9}, "other_forms": [{"form": "[Ti(C₂H₇O₇P₂)(OH)(H₂O)₃]²⁺", "spin": "singlet", "shape": "octahedral", "donors": {"phosphoryl O of C₂H₇O₇P₂": 2, "OH": 1, "H₂O": 3}, "the_ligands'_movable_protons_are_on": {"phosphoryl O": 3, "alcohol O": 1}, "free_energy_above_it_with_no_outer_waters_kJ_per_mol": {"ωB97M-V": -9.1, "PBE0-D3(BJ)": -11.4, "r²SCAN-D4": -10.9, "LC-ωPBE-D3(BJ)": -10.2}}, {"form": "[Ti(C₂H₈O₇P₂)(OH)₂(H₂O)₃]²⁺", "spin": "singlet", "shape": "octahedral", "donors": {"phosphoryl O of C₂H₈O₇P₂": 1, "OH": 2, "H₂O": 3}, "the_ligands'_movable_protons_are_on": {"phosphoryl O": 4, "alcohol O": 1}, "free_energy_above_it_with_no_outer_waters_kJ_per_mol": {"ωB97M-V": 13.5, "PBE0-D3(BJ)": 10.6, "r²SCAN-D4": 9.5, "LC-ωPBE-D3(BJ)": 15.7}}, {"form": "[Ti(C₂H₆O₇P₂)(H₂O)₅]²⁺", "spin": "singlet", "shape": "pentagonal bipyramidal", "donors": {"phosphoryl O of C₂H₆O₇P₂": 2, "H₂O": 5}, "the_ligands'_movable_protons_are_on": {"phosphoryl O": 2, "alcohol O": 1}, "free_energy_above_it_with_no_outer_waters_kJ_per_mol": {"ωB97M-V": 38.1, "PBE0-D3(BJ)": 36.0, "r²SCAN-D4": 26.5, "LC-ωPBE-D3(BJ)": 44.1}}], "B3LYP-D4_harmonic_wavenumbers_cm⁻¹": "43 75 86 96 112 135 148 157 160 165 181 189 202 209 211 217 222 231 242 248 265 274 277 286 297 321 327 344 356 357 362 383 395 405 407 422 439 442 453 494 506 520 526 630 645 648 728 733 799 876 884 904 913 935 970 984 992 1044 1063 1094 1119 1135 1152 1179 1312 1388 1430 1444 1566 1658 3052 3142 3165 3395 3699 3701 3708 3710 3726 3734 3762 3768 3774 3806", "B3LYP-D4_atoms_Å": "Ti 0.000 0.000 0.000; O -1.396 1.483 -0.451; P -2.474 1.818 -1.436; O -3.923 1.420 -1.015; O -2.536 3.350 -1.756; C -2.192 0.894 -3.002; C -3.267 1.145 -4.055; O -0.884 1.283 -3.437; P -1.992 -0.898 -2.613; O -1.017 -1.045 -1.488; O -1.586 -1.634 -3.928; O -3.392 -1.542 -2.359; H -3.295 2.217 -4.297; H -3.028 0.579 -4.966; H -4.254 0.837 -3.687; O 1.047 0.965 -1.526; O 0.527 0.977 1.396; O -1.484 -0.898 1.164; O 1.233 -1.288 0.076; H 1.847 0.515 -1.843; H 1.411 -2.004 -0.556; H -4.294 1.809 -0.200; H -0.703 -1.427 -4.290; H 0.498 1.180 -2.322; H 0.088 1.747 1.796; H -1.339 -0.969 2.123; H -0.941 2.050 -4.032; H -1.866 -1.741 0.865; H -1.685 3.828 -1.785; H -3.829 -1.323 -1.514", "forms_compared_with_outer_waters": {"about": "Each is from its own search, and as DFT left it. Their free energies are by ωB97M-V and B3LYP-D4's vibrations, since the learned potential's were in doubt here.", "forms": [{"form": "[Ti(C₂H₈O₇P₂)(OH)₂(H₂O)₂]²⁺", "spin": "singlet", "shape": "octahedral", "donors": {"phosphoryl O of C₂H₈O₇P₂": 2, "H₂O": 2, "OH": 2}, "the_ligands'_movable_protons_are_on": {"phosphoryl O": 4, "alcohol O": 1}, "free_energy_kJ_per_mol": 0}, {"form": "[Ti(C₂H₇O₇P₂)(OH)(H₂O)₃]²⁺", "spin": "singlet", "shape": "octahedral", "donors": {"phosphoryl O of C₂H₇O₇P₂": 2, "OH": 1, "H₂O": 3}, "the_ligands'_movable_protons_are_on": {"phosphoryl O": 3, "alcohol O": 1}, "free_energy_kJ_per_mol": 16}, {"form": "[Ti(C₂H₇O₇P₂)(OH)(H₂O)₄]²⁺", "spin": "singlet", "shape": "pentagonal bipyramidal", "donors": {"phosphoryl O of C₂H₇O₇P₂": 2, "OH": 1, "H₂O": 4}, "the_ligands'_movable_protons_are_on": {"phosphoryl O": 3, "alcohol O": 1}, "free_energy_kJ_per_mol": 57}]}, "its_clusters_with_outer_waters": [{"hydrogen_bonds_given_to_the_outer_waters": 9, "hydrogen_bonds_taken_from_them": 3, "ωB97M-V_charge_on_them_e": 0.99, "B3LYP-D4_bonds_to_the_centre_Å": {"phosphoryl O of C₂H₈O₇P₂": [2.046, 2.074], "OH": [1.774, 1.844], "H₂O": [2.063, 2.077]}, "ωB97M-V_chemical_potential_less_that_with_no_outer_waters_kJ_per_mol": -121.9}], "the_first_cluster's_B3LYP-D4_atoms_Å": "Ti 0.000 0.000 0.000; O -0.929 1.834 -0.274; P -1.909 2.544 -1.179; O -3.346 2.594 -0.618; O -1.499 4.009 -1.468; C -1.932 1.655 -2.797; C -2.933 2.273 -3.775; O -0.586 1.766 -3.262; P -2.275 -0.129 -2.481; O -1.418 -0.622 -1.338; O -1.941 -0.886 -3.799; O -3.794 -0.251 -2.219; H -2.646 3.314 -3.977; H -2.927 1.716 -4.723; H -3.950 2.255 -3.364; O 1.147 0.577 -1.615; O 0.983 0.821 1.327; O -1.499 -0.517 1.341; O 0.758 -1.604 0.027; H 1.589 -0.167 -2.108; H 0.390 -2.441 -0.377; H -3.611 1.849 0.112; H -1.189 -1.597 -3.755; H 0.631 1.095 -2.291; H 0.621 1.567 1.833; H -1.198 -0.697 2.283; H -0.504 1.437 -4.203; H -1.924 -1.383 1.044; H -0.468 4.181 -1.618; H -4.142 -0.800 -1.401; O 1.931 -0.839 3.339; H 2.376 -1.615 2.965; H 1.729 -0.263 2.566; O -3.885 0.890 1.097; H -3.004 0.501 1.308; H -4.369 0.135 0.695; O -0.125 -2.647 -3.629; H -0.044 -3.216 -4.410; H 0.766 -2.235 -3.486; O -1.802 -3.756 3.109; H -1.415 -2.913 3.440; H -2.500 -3.983 3.741; O -2.513 -2.855 0.653; H -2.338 -3.305 1.519; H -1.872 -3.225 0.004; O -4.635 -1.474 -0.194; H -5.450 -1.987 -0.316; H -3.934 -2.101 0.133; O 2.405 3.129 0.082; H 2.024 2.280 0.379; H 3.293 2.906 -0.237; O 2.232 -1.444 -3.003; H 2.792 -2.027 -2.465; H 2.798 -1.154 -3.738; O -0.707 -1.269 3.743; H -1.006 -0.781 4.526; H 0.282 -1.169 3.712; O -0.481 -3.684 -1.085; H -0.107 -4.575 -1.006; H -0.425 -3.448 -2.040; O -0.367 0.833 -5.750; H -0.830 -0.014 -5.635; H 0.538 0.591 -5.999; O 0.949 4.431 -1.794; H 1.481 3.917 -1.127; H 1.220 4.088 -2.661"}], "notes_on_the_results": {"doubts": ["[Ti(C₂H₈O₇P₂)(OH)₂(H₂O)₂]²⁺: Other clusters with outer waters were dropped as DFT relaxed them (in 1 attempt, a hydroxide or hydronium ion split off), so any that lasted may be untypical."]}, "run_times": ["a search by a learned potential (OrbMol-v2, with a cheap continuum), with single points by B3LYP-D4 in C-PCM water in PySCF, 2 runs (3 to 20 atoms): 18 to 161 s each on 8 vCPUs (AMD EPYC, Intel Xeon).", "relaxation of the likeliest forms by B3LYP-D4 in C-PCM water, in PySCF, 4 runs (17 to 20 atoms): 244 to 489 s each on 8 vCPUs (AMD EPYC, Intel Xeon).", "a search by a learned potential (OrbMol-v2, with a cheap continuum), with single points and forces by B3LYP-D4 in C-PCM water in PySCF (20 atoms): 174 s on 8 vCPUs (Intel Xeon).", "relaxation of the likeliest forms by B3LYP-D4 in C-PCM water, in PySCF (3 atoms): 17 s on 4 vCPUs (AMD EPYC).", "vibrations by B3LYP-D4 in C-PCM water, in PySCF (3 atoms): 5 s on 4 vCPUs (AMD EPYC).", "def2-TZVPD single points in PySCF, in four functionals in SMD water, and in ωB97M-V also in C-PCM and a vacuum, 10 runs (3 to 20 atoms): 11 to 858 s each on 4 vCPUs (AMD EPYC).", "vibrations by B3LYP-D4 in C-PCM water, in PySCF, 6 runs (17 to 20 atoms): 204 to 510 s each on 16 vCPUs (AMD EPYC, Intel Xeon).", "a search for forms with more bound waters by a learned potential (OrbMol-v2, with a cheap continuum), with single points by B3LYP-D4 in C-PCM water in PySCF (20 atoms): 55 s on 8 vCPUs (AMD EPYC).", "a search of outer waters by a learned potential (OrbMol-v2, with a cheap continuum), 15 runs (53 to 69 atoms): 607 to 1,700 s each on 32 vCPUs (AMD EPYC, Intel Xeon).", "relaxation with outer waters by B3LYP-D4 in C-PCM water, in PySCF, 18 runs (53 to 56 atoms): 634 to 1,693 s each on 16 vCPUs (AMD EPYC, Intel Xeon).", "a search of outer waters by a learned potential (OrbMol-v2, with a cheap continuum), with a closed-shell stand-in for the centre, 9 runs (53 to 69 atoms): 1,383 to 2,697 s each on 32 vCPUs (AMD EPYC).", "def2-TZVPD single points in PySCF, in three functionals in SMD water, 6 runs (53 to 56 atoms): 1,061 to 1,744 s each on 16 vCPUs (AMD EPYC, Intel Xeon).", "vibrations with outer waters by B3LYP-D4 in C-PCM water, in PySCF, 28 runs (53 to 69 atoms): 1,517 to 8,440 s each on 32 vCPUs (AMD EPYC, Intel Xeon).", "a search by a learned potential (OrbMol-v2, with a cheap continuum), with single points by B3LYP-D4 in C-PCM water in PySCF (19 atoms): 160 s on 16 vCPUs (AMD EPYC).", "a search by a learned potential (OrbMol-v2, with a cheap continuum), with single points and forces by B3LYP-D4 in C-PCM water in PySCF, 2 runs (19 to 36 atoms): 192 to 1,646 s each on 16 vCPUs (AMD EPYC).", "def2-TZVPD single points in PySCF, in three functionals in SMD water, 6 runs (55 atoms): 689 to 1,316 s each on 32 vCPUs (AMD EPYC, Intel Xeon).", "relaxation of the likeliest forms by B3LYP-D4 in C-PCM water, in PySCF (33 atoms): 1,302 s on 16 vCPUs (AMD EPYC).", "def2-TZVPD single points in PySCF, in four functionals in SMD water, and in ωB97M-V also in C-PCM and a vacuum, 4 runs (30 to 33 atoms): 1,181 to 1,802 s each on 8 vCPUs (AMD EPYC).", "vibrations by B3LYP-D4 in C-PCM water, in PySCF, 4 runs (30 to 33 atoms): 1,163 to 1,894 s each on 32 vCPUs (AMD EPYC, Intel Xeon).", "a search for forms with more bound waters by a learned potential (OrbMol-v2, with a cheap continuum), with single points by B3LYP-D4 in C-PCM water in PySCF (33 atoms): 104 s on 16 vCPUs (AMD EPYC).", "relaxation with outer waters by B3LYP-D4 in C-PCM water, in PySCF, 6 runs (66 to 69 atoms): 1,900 to 3,842 s each on 32 vCPUs (AMD EPYC, Intel Xeon).", "def2-TZVPD single points in PySCF, in three functionals in SMD water, 3 runs (66 to 69 atoms): 1,005 to 1,603 s each on 60 vCPUs (AMD EPYC)."]}